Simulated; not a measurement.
{"material": "amorphous Al₀.₇Ga₀.₃O₁.₅ on Ge", "family": "amorphous insulators on silicon, germanium and other cubic channels", "design": {"channel": "Ge", "host": "Al", "guest": "Ga", "share": 0.3, "nitrogen": 0}, "what": "one cell of amorphous Al₀.₇Ga₀.₃O₁.₅", "formula": "Al35Ga15O75", "method": "Quenched from the melt with the learned potential PET-MAD, which also gave the vibrations, and relaxed with its cell in r²SCAN (our DFT code). The gap with vibrations is from one snapshot, so its difference from the gap at rest is noisy. A gap is at Γ. It passes over one filled level for every 20 anions, and up to as many empty ones that are spread over fewer than ten atoms. Our DFT code is version 0.2.0, and VASP is version 6.6.1, in our patched build r10. PET-MAD gives forces in two ways, as the gradient of its energy and by a quicker direct prediction, which needn't agree with it. This cell was quenched with the gradient, and the glasses in the method's own check against measurements with the direct forces. The optical permittivity is from r²SCAN in VASP.", "check_against_measurements": {"summary": "This method failed its check, against internal photoemission from one group on 12 channels and photoemission from seven groups on silicon. Between channels, a change in the insulator's conduction edge over the channel's valence edge was 0.68 eV off (root mean square), where 0.5 was allowed and predicting no change gives 0.70. A change of insulator was 0.69 eV off for electrons, against 0.64, and 0.87 for holes, against 0.92. Without silica, both were about twice as far off as predicting no change. Against internal photoemission, the conduction edges of insulators other than silica lay 0.5 eV too low on silicon, on average, and 0.5 eV too high on germanium. Barriers for holes were 0.7 eV too high on average, and Al₂O₃'s and HfO₂'s on silicon 0.9 to 2.3 eV too high. Nine of the alloy channels weren't compared, SiGe among them. The channel's gap, which the barrier for electrons subtracts, is unchecked, as are the density, the permittivity and the bonds.", "properties": {}}, "caveats": ["By our own rule, a cell is partly crystallised if its cations' strongest Bragg peak is over half a perfect crystal's. Glassy ones have 0.15 to 0.4 of it, and some lie between.", "The hybrid's gaps of these glasses can miss those of real films by about 2 eV either way. Silica's is 9.9 eV against a measured 8.9 (Afanas'ev and Stesmans, 2000)."], "quench_ps": 13.8, "partly_crystallised": false, "density_g_cm3": 3.485, "optical_permittivity_zz": 2.815, "gap_ev": {"r2scan": 3.197, "hse06": 4.328, "dielectric_dependent_pbe0": 6.136, "dielectric_dependent_pbe0_with_vibrations": 5.723}, "cations": {"Al": {"anions_around": 4.371, "median_bond_angstrom": 1.799}, "Ga": {"anions_around": 4.333, "median_bond_angstrom": 1.871}}, "largest_force_left_ev_angstrom": 0.035, "structure_from_learned_potential": {"lattice_angstrom": [[11.516, 0.0, 0.0], [0.0, 11.516, 0.0], [0.0, 0.0, 11.516]], "sites_fractional": [["Al", 0.5098, 0.9048, 0.9598], ["O", 0.7071, 0.2116, 0.5859], ["O", 0.2223, 0.7161, 0.5506], ["O", 0.3903, 0.0059, 0.9261], ["Al", 0.3925, 0.6062, 0.31], ["O", 0.0581, 0.5238, 0.6019], ["O", 0.6446, 0.6132, 0.7472], ["Al", 0.5601, 0.0192, 0.7419], ["O", 0.8294, 0.4491, 0.6056], ["Ga", 0.7514, 0.9166, 0.5734], ["Al", 0.6304, 0.4855, 0.8277], ["O", 0.2127, 0.9586, 0.6327], ["O", 0.6271, 0.3546, 0.7499], ["Al", 0.8354, 0.9533, 0.3195], ["O", 0.0317, 0.8032, 0.6656], ["Ga", 0.9828, 0.1978, 0.0853], ["O", 0.3821, 0.903, 0.458], ["O", 0.7233, 0.9731, 0.2176], ["O", 0.6257, 0.177, 0.1973], ["O", 0.8527, 0.6234, 0.0551], ["O", 0.0041, 0.7732, 0.9162], ["Al", 0.2853, 0.78, 0.0933], ["O", 0.3941, 0.5701, 0.4665], ["Ga", 0.0666, 0.6739, 0.5672], ["O", 0.9261, 0.9439, 0.7986], ["Al", 0.7255, 0.9214, 0.0755], ["O", 0.6129, 0.017, 0.0193], ["O", 0.1361, 0.9532, 0.8723], ["Ga", 0.906, 0.7868, 0.7651], ["O", 0.1357, 0.4402, 0.1235], ["Al", 0.2435, 0.9965, 0.9703], ["Al", 0.8857, 0.5727, 0.9205], ["O", 0.49, 0.4599, 0.3125], ["Al", 0.369, 0.2082, 0.6345], ["Al", 0.4939, 0.9904, 0.5135], ["O", 0.8554, 0.0395, 0.5696], ["Ga", 0.1301, 0.6761, 0.9021], ["Al", 0.8165, 0.7069, 0.3858], ["O", 0.4959, 0.4884, 0.9032], ["O", 0.6267, 0.4374, 0.1136], ["Al", 0.0053, 0.217, 0.8356], ["Al", 0.0943, 0.1797, 0.5754], ["Al", 0.279, 0.418, 0.192], ["O", 0.5555, 0.8787, 0.8176], ["O", 0.768, 0.4675, 0.9099], ["Al", 0.2453, 0.8669, 0.5225], ["O", 0.9758, 0.0926, 0.9643], ["Al", 0.5909, 0.0366, 0.2656], ["O", 0.8547, 0.2885, 0.1439], ["Al", 0.8306, 0.1935, 0.4964], ["O", 0.4595, 0.3088, 0.555], ["O", 0.8813, 0.6292, 0.7784], ["O", 0.2624, 0.667, 0.8188], ["O", 0.1761, 0.876, 0.381], ["Ga", 0.3452, 0.5341, 0.8486], ["O", 0.4708, 0.2551, 0.019], ["Al", 0.3935, 0.1694, 0.9076], ["O", 0.5348, 0.1441, 0.8364], ["Al", 0.6112, 0.3216, 0.6007], ["O", 0.0265, 0.2999, 0.9675], ["O", 0.0672, 0.3387, 0.7477], ["O", 0.0365, 0.5403, 0.9219], ["Al", 0.5164, 0.7852, 0.157], ["O", 0.7586, 0.7983, 0.6861], ["Al", 0.9895, 0.9366, 0.9435], ["O", 0.2554, 0.1466, 0.0122], ["Al", 0.1093, 0.0441, 0.3195], ["Al", 0.0952, 0.951, 0.7228], ["O", 0.568, 0.0611, 0.4081], ["O", 0.8593, 0.2219, 0.7884], ["O", 0.3355, 0.7551, 0.241], ["O", 0.0435, 0.7153, 0.191], ["O", 0.5311, 0.6581, 0.2395], ["O", 0.4884, 0.9257, 0.2258], ["O", 0.2506, 0.5443, 0.2813], ["O", 0.8386, 0.7782, 0.2516], ["O", 0.6166, 0.4487, 0.5157], ["O", 0.2256, 0.2595, 0.6018], ["O", 0.8732, 0.8875, 0.0448], ["O", 0.2061, 0.9046, 0.0829], ["O", 0.0843, 0.153, 0.1968], ["Ga", 0.7598, 0.3748, 0.0417], ["Al", 0.9029, 0.7466, 0.1185], ["O", 0.9769, 0.7058, 0.4312], ["Ga", 0.6915, 0.2136, 0.8086], ["Ga", 0.0448, 0.8036, 0.3261], ["Ga", 0.8637, 0.0739, 0.7236], ["O", 0.1028, 0.0998, 0.4537], ["O", 0.5925, 0.9148, 0.6065], ["O", 0.8276, 0.1118, 0.3579], ["Ga", 0.7795, 0.5973, 0.6591], ["Ga", 0.3426, 0.6257, 0.6121], ["O", 0.7099, 0.0537, 0.7645], ["O", 0.3017, 0.2799, 0.2292], ["O", 0.785, 0.3269, 0.3964], ["O", 0.2604, 0.0448, 0.2635], ["O", 0.9868, 0.9496, 0.2897], ["O", 0.7807, 0.859, 0.4313], ["O", 0.6304, 0.807, 0.0572], ["O", 0.4217, 0.7977, 0.0323], ["O", 0.3787, 0.4827, 0.1016], ["Al", 0.6132, 0.5266, 0.243], ["Al", 0.5969, 0.1674, 0.0427], ["O", 0.744, 0.5521, 0.3168], ["O", 0.7038, 0.2444, 0.9694], ["Ga", 0.3379, 0.9111, 0.3014], ["O", 0.3322, 0.2403, 0.7834], ["Al", 0.2397, 0.163, 0.1661], ["O", 0.4508, 0.078, 0.6327], ["Al", 0.1146, 0.4216, 0.9727], ["Al", 0.5882, 0.7684, 0.7109], ["Al", 0.9756, 0.4004, 0.6291], ["Al", 0.2273, 0.3563, 0.7367], ["O", 0.2403, 0.4165, 0.8893], ["O", 0.9643, 0.2653, 0.5507], ["O", 0.2108, 0.6593, 0.0438], ["O", 0.7665, 0.6301, 0.5073], ["O", 0.3242, 0.4808, 0.6922], ["Al", 0.4733, 0.4385, 0.463], ["O", 0.0487, 0.109, 0.7153], ["Ga", 0.141, 0.5935, 0.1724], ["O", 0.4572, 0.718, 0.66], ["Al", 0.4878, 0.4083, 0.0391], ["Al", 0.7571, 0.473, 0.4553], ["Ga", 0.7648, 0.2315, 0.2701]]}, "structure_after_r2scan": {"lattice_angstrom": [[11.452, -0.009, -0.182], [-0.009, 11.174, 0.118], [-0.182, 0.118, 11.883]], "sites_fractional": [["Al", 0.5081, 0.9036, 0.9555], ["O", 0.7042, 0.2097, 0.5728], ["O", 0.2168, 0.7191, 0.5526], ["O", 0.3861, 0.0046, 0.9215], ["Al", 0.391, 0.6086, 0.3099], ["O", 0.0549, 0.5229, 0.6074], ["O", 0.6405, 0.6123, 0.7399], ["Al", 0.5569, 0.0209, 0.7404], ["O", 0.8253, 0.4435, 0.611], ["Ga", 0.7477, 0.9122, 0.5638], ["Al", 0.6311, 0.4856, 0.826], ["O", 0.212, 0.9678, 0.626], ["O", 0.6307, 0.3531, 0.7489], ["Al", 0.8361, 0.9503, 0.3166], ["O", 0.0294, 0.8085, 0.6697], ["Ga", 0.9851, 0.1984, 0.082], ["O", 0.3822, 0.9058, 0.4602], ["O", 0.7242, 0.9743, 0.214], ["O", 0.6295, 0.1824, 0.1999], ["O", 0.8645, 0.6074, 0.0607], ["O", 0.9975, 0.7668, 0.9165], ["Al", 0.2828, 0.7852, 0.0995], ["O", 0.3936, 0.573, 0.4628], ["Ga", 0.0608, 0.6772, 0.5713], ["O", 0.9056, 0.9429, 0.8104], ["Al", 0.7274, 0.9205, 0.0769], ["O", 0.6133, 0.0185, 0.0179], ["O", 0.1343, 0.9454, 0.8661], ["Ga", 0.9029, 0.7887, 0.7634], ["O", 0.1461, 0.4306, 0.1173], ["Al", 0.2392, 0.9977, 0.9637], ["Al", 0.8922, 0.5785, 0.9213], ["O", 0.4877, 0.4572, 0.3145], ["Al", 0.3645, 0.2117, 0.6376], ["Al", 0.4949, 0.9964, 0.5144], ["O", 0.8545, 0.0353, 0.5702], ["Ga", 0.1331, 0.6803, 0.9082], ["Al", 0.8124, 0.7032, 0.3849], ["O", 0.4986, 0.4911, 0.9], ["O", 0.6293, 0.4423, 0.1168], ["Al", 0.0039, 0.2128, 0.8398], ["Al", 0.0932, 0.1726, 0.5728], ["Al", 0.2928, 0.4131, 0.1863], ["O", 0.5535, 0.8757, 0.8173], ["O", 0.766, 0.4749, 0.9115], ["Al", 0.2442, 0.873, 0.5207], ["O", 0.9836, 0.0894, 0.9646], ["Al", 0.5964, 0.0395, 0.2707], ["O", 0.86, 0.2913, 0.1451], ["Al", 0.8288, 0.1914, 0.4939], ["O", 0.4565, 0.313, 0.5602], ["O", 0.8792, 0.6267, 0.7789], ["O", 0.2652, 0.6798, 0.8315], ["O", 0.1738, 0.88, 0.384], ["Ga", 0.3457, 0.5404, 0.8441], ["O", 0.4752, 0.2568, 0.014], ["Al", 0.3963, 0.1706, 0.9048], ["O", 0.5325, 0.1447, 0.8337], ["Al", 0.6133, 0.3211, 0.6039], ["O", 0.0223, 0.3021, 0.9652], ["O", 0.0658, 0.3352, 0.7525], ["O", 0.0417, 0.5398, 0.9206], ["Al", 0.523, 0.7892, 0.1567], ["O", 0.7576, 0.7932, 0.677], ["Al", 0.9854, 0.9302, 0.9427], ["O", 0.2548, 0.1493, 0.0076], ["Al", 0.1128, 0.0442, 0.319], ["Al", 0.1028, 0.9492, 0.7197], ["O", 0.5695, 0.0599, 0.4079], ["O", 0.8576, 0.221, 0.7911], ["O", 0.3269, 0.7563, 0.2457], ["O", 0.0426, 0.7063, 0.2006], ["O", 0.5287, 0.6613, 0.2427], ["O", 0.4931, 0.9264, 0.23], ["O", 0.2557, 0.5343, 0.2764], ["O", 0.8374, 0.7744, 0.2532], ["O", 0.6172, 0.4483, 0.5135], ["O", 0.2196, 0.2617, 0.6047], ["O", 0.8746, 0.8816, 0.0503], ["O", 0.1987, 0.9097, 0.0766], ["O", 0.0883, 0.153, 0.1927], ["Ga", 0.7651, 0.3882, 0.046], ["Al", 0.9015, 0.7375, 0.1277], ["O", 0.974, 0.7077, 0.435], ["Ga", 0.6914, 0.2117, 0.8217], ["Ga", 0.0459, 0.7991, 0.3287], ["Ga", 0.859, 0.0738, 0.7192], ["O", 0.1038, 0.1086, 0.4457], ["O", 0.5911, 0.9141, 0.6071], ["O", 0.8261, 0.1094, 0.3594], ["Ga", 0.7771, 0.5977, 0.6583], ["Ga", 0.3421, 0.6239, 0.6028], ["O", 0.7049, 0.0589, 0.758], ["O", 0.3192, 0.2694, 0.2169], ["O", 0.7928, 0.3303, 0.3952], ["O", 0.2617, 0.0407, 0.2615], ["O", 0.9863, 0.9497, 0.2882], ["O", 0.7724, 0.8583, 0.4245], ["O", 0.6334, 0.8011, 0.0581], ["O", 0.42, 0.8038, 0.0412], ["O", 0.3862, 0.4882, 0.0988], ["Al", 0.6098, 0.5252, 0.2458], ["Al", 0.6019, 0.1713, 0.0506], ["O", 0.7399, 0.5557, 0.3228], ["O", 0.7076, 0.2492, 0.976], ["Ga", 0.3457, 0.9107, 0.3062], ["O", 0.3293, 0.2385, 0.7818], ["Al", 0.242, 0.1565, 0.1581], ["O", 0.4489, 0.0796, 0.6307], ["Al", 0.1223, 0.4183, 0.9704], ["Al", 0.585, 0.7695, 0.7073], ["Al", 0.9722, 0.3957, 0.6349], ["Al", 0.2228, 0.357, 0.7383], ["O", 0.2443, 0.4163, 0.8869], ["O", 0.9623, 0.2616, 0.5544], ["O", 0.2064, 0.6625, 0.0511], ["O", 0.7714, 0.6291, 0.5087], ["O", 0.3174, 0.4864, 0.6942], ["Al", 0.4735, 0.4372, 0.4609], ["O", 0.0437, 0.1026, 0.7127], ["Ga", 0.1409, 0.5848, 0.1718], ["O", 0.4501, 0.7215, 0.6588], ["Al", 0.4918, 0.4143, 0.035], ["Al", 0.7583, 0.4719, 0.4596], ["Ga", 0.7742, 0.2376, 0.2701]]}, "run_times": ["r²SCAN and HSE06 on the channel's crystal in our DFT code (8 atoms): 44 s on 16 vCPUs (Intel Xeon).", "melt and quench of the insulator on the channel with PET-MAD, 10 runs (254 atoms): 967 to 1,960 s each on 16 vCPUs (AMD EPYC, Intel Xeon).", "r²SCAN relaxation of the stack in our DFT code, 10 runs (254 atoms): 199 to 619 s each on 16 vCPUs (AMD EPYC, Intel Xeon).", "melt, quench and vibrations of the glass with PET-MAD, on its energy's gradient, 6 runs (125 atoms): 5,572 to 5,765 s each on 4 vCPUs (AMD EPYC).", "r²SCAN relaxation of the glass in our DFT code, 6 runs (125 atoms): 160 to 303 s each on 16 vCPUs (AMD EPYC, Intel Xeon).", "levels of the glass in our DFT code, once with HSE06 and twice with dielectric-dependent PBE0, 6 runs (125 atoms): 225 to 389 s each on 16 vCPUs (AMD EPYC, Intel Xeon)."]}